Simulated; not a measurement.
{"formula": "Na3PoS2", "space_group": "Ibam", "property": "optical response and colour of a metal", "method": {"name": "r²SCAN+rVV10", "program": "dft", "known_error": "In our tests on 21 metals, its reflectance near 633 nm missed the measured one by 4 percentage points in the median, but by 19 to 28 in copper, TiN and AuAl₂, and in an earlier test by 38 in VN."}, "notes": ["The spectrum is that of independent particles, without local fields or spin–orbit coupling. The free electrons' damping isn't calculated, but taken as 0.1 eV. The transitions between bands are smeared by 0.1 eV, and their lifetimes, which would smooth peaks and dips, are left out.", "A reflectance is a flat surface's at normal incidence, and the colour is that of its mirror reflection in daylight. They and ε are means over polarisations. The film is free-standing and has that mean ε, and the sunlight is AM1.5G. The sphere is far smaller than the wavelength, and a value for a range is a mean over photon energy. The dip is the lowest clear local minimum from 390 to 750 nm, and its place is only rough.", "The lowest plasmon is taken as the first energy at which ε₁ rises through zero with an ε₂ under 2, or under 5 if that zero is sharp. The strongest peak of energy loss can lie far higher.", "The remaining notes are on the crystal's structure and ground state.", "Nearly all the compounds of Po from which the hull is built are copies of like elements' compounds, so a missing competing phase is likelier than usual."], "caution": "Some of these results are doubtful; see the notes after them.", "values": {"unscreened_plasma_energy_of_free_electrons_eV": 1.54, "least_unscreened_plasma_energy_over_polarisations_eV": 0.41, "polarisation_of_plasmon_and_onset": "along c", "lowest_plasmon_eV": 1.34, "interband_onset_eV": null, "width_of_clear_window_above_plasmon_eV": 0.0, "reflectance_percent": {"450 nm": 24, "550 nm": 29, "633 nm": 23, "650 nm": 22}, "permittivity_at_633_nm": {"ε1": 5.1, "ε2": 2.5}, "dip_in_reflectance": {"wavelength_nm": 440, "reflectance_percent": 23}, "interband_ε2": {"0.5 eV": 5.8, "0.75 eV": 1.2, "1 eV": 1.4, "1.25 eV": 1.3, "1.5 eV": 2.5, "2 eV": 2.9, "3 eV": 1.4, "5 eV": 2.4}, "colour_CIELAB": {"L*": 60, "a*": -7, "b*": 4, "C*": 8}, "sunlight_absorbed_by_an_opaque_piece_percent": 72, "daylight_through_a_10_nm_film_percent": 76, "width_of_hyperbolic_range_eV": 0.9, "absorption_of_a_small_sphere_in_water_um2_per_um3": {"400 to 700 nm": 14, "700 to 1350 nm": 8.1}, "mean_interband_ε2_from_800_to_2500_nm": 1.8}, "structure": {"cell": {"a": 6.73, "b": 13.204, "c": 6.683}, "sites": [["Na", "4a", 0, 0, 0.25], ["Na", "8g", 0, 0.2715, 0.25], ["Po", "4d", 0.5, 0, 0], ["S", "8j", 0.2001, 0.1413, 0]], "relaxed_in": "r²SCAN+rVV10", "starting_structure": "a guess, made by putting other elements into another crystal's structure, with its cell estimated from like compounds, by learned potentials and a fit to DFT's volumes"}, "ground_state": {"method": "r²SCAN+rVV10", "program": "dft", "energy_above_hull_meV_per_atom": 35, "magnetic_order": "none"}, "notes_on_the_results": {"notes": ["The free electrons' plasma energy is 1.54 eV (0.4 along a, 0.5 along b and 2.6 along c). The plasmon is given for light polarised along c, where the crystal conducts best. With the transitions between bands, the lowest plasmon lies at 1.34 eV, where that polarisation's ε₁ rises through zero and ε₂, with the free electrons' part, is 2.8. With such a loss a zero counts only if its width is under a fifth of its energy, and this one's width is 0.24 eV, which depends on the assumed damping. By axis, the lowest plasmons are: 4.77 eV along a, 4.69 eV (a zero at 0.23 eV is too damped) along b and 1.34 eV along c.", "Up to 8 eV, the mean ε₂ of the transitions between bands has local peaks of 3.4 at 2.1 eV, 18 at 3.9 eV and 5.4 at 6.6 eV. For light polarised along c, the ε₂ of the transitions between bands is already over 1 at 0.3 eV, the lowest energy that is looked at, so no onset is given. But it falls under 1 higher up. Counting only energies below 5 eV, it stays there longest from 4.14 eV, and that stretch ends at 5.05 eV. It is over 1 at the plasmon, so no clear window, in which it would stay under 1, opens there.", "At 633 nm, by axis, ε is 6.6 + 0.57i along a, 6.3 + 0.44i along b and 2.6 + 6.6i along c. Depending on the polarisation, it reflects 19% along a, 18% along b and 30% along c, a contrast of 11 points by the unrounded values.", "Between 0.5 and 5 eV, a small sphere of it in water absorbs with its most prominent peak at 4.52 eV, where its cross-section for each volume is 118 μm² per μm³ and ε is −3.8 + 2.5i for the polarisation that absorbs most. The sphere's plasmon needs ε₁ near −3.5 and a small ε₂.", "From 0.33 eV to 1.23 eV the crystal is hyperbolic: ε₁ is negative for one polarisation and positive for another, and in both larger in size than ε₂. The loss matters least at 0.72 eV, where ε is 6.2 + 0.39i along a, 5.1 + 0.77i along b and −26 + 4.6i along c. Its lower end is set by the negative ε₁, and just beyond it ε is −136 + 143i along c. Its upper end is set by the negative ε₁, and just beyond it ε is −2.3 + 2.4i along c. The next widest such range is from 4.15 to 4.63 eV.", "Its free electrons move almost only along one direction. Such a metal often opens a gap by a Peierls distortion, which needs a larger cell or less symmetry than the relaxation allows.", "The remaining notes are on the crystal's structure and ground state.", "Spin–orbit coupling takes the ground state's density of states at the Fermi level from 0.38 to 0.00 per eV per atom."]}, "run_times": {"this_property": ["r²SCAN+rVV10 single point with independent-particle optics (12 atoms, 200 k-points, 83 empty bands, k·p interpolation between the k-points): 15 min on 16 vCPUs (Intel Xeon)."]}}